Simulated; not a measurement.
{"formula": "Mg2NiO3", "space_group": "Immm", "property": "dielectric response", "method": {"name": "PBEsol+U (U = 6.2 eV on Ni) perturbation theory, at 0 K, in its magnetic order and averaged over that order's domains", "program": "dft", "known_error": "In our tests of PBEsol on magnetic insulators, nearly all with a U, the electronic permittivity was typically 17% above the measured one (17 crystals, whose mean errors ran from 5 to 40%), and the static one typically 15% off, mostly too high, and at worst by about 43% (19, many measured at room temperature)."}, "notes": ["The indices and the reflectance, at normal incidence, hold well below the gap and above the vibrations, and the polarisability is by Clausius and Mossotti's relation. A single permittivity is a mean over directions, and the single index and the reflectance follow from the mean electronic permittivity. The principal indices are listed lowest first, and the birefringence is their spread.", "Tensors have x along a and y in the plane of a and b, and a Born tensor is that of the atom at its site's listed position, with a row for each direction of the field. An element's sites are numbered in the structure's order.", "The listed frequencies are harmonic, at Γ and transverse, with each degenerate set given once. Stability away from Γ wasn't calculated.", "The remaining notes are on the crystal's structure and ground state.", "In our tests on oxides of divalent Mn or Ni, the gap in r²SCAN with a U was mostly too narrow, by up to 1.8 eV.", "r²SCAN+U can choose the wrong magnetic order, or give one to a crystal that really has none."], "values": {"static_permittivity": 10.8, "electronic_permittivity": 3.97, "ionic_permittivity": 6.79, "refractive_index": 1.99, "principal_refractive_indices": [1.962, 1.975, 2.04], "birefringence": 0.078, "reflectance_below_the_gap": 0.11, "electronic_polarisability_Å3_per_formula_unit": 6.59, "static_permittivity_tensor": [[10.6, 0, 0], [0, 10.9, 0], [0, 0, 10.8]], "electronic_permittivity_tensor": [[3.9, 0, 0], [0, 4.16, 0], [0, 0, 3.85]], "born_charges_e": [{"site": "Mg", "mean": 2.06, "tensor": [[2.02, 0, 0], [0, 2.02, 0], [0, 0, 2.15]]}, {"site": "Ni", "mean": 1.93, "tensor": [[2.01, 0, 0], [0, 2.02, 0], [0, 0, 1.77]]}, {"site": "O1", "mean": -2.0, "tensor": [[-1.72, 0, 0], [0, -2.53, 0], [0, 0, -1.74]]}, {"site": "O2", "mean": -2.03, "tensor": [[-2.17, 0, 0], [0, -1.76, 0], [0, 0, -2.16]]}], "infrared_active_frequencies_cm-1": [226, 278, 304, 377, 393, 396, 412, 471, 495], "permittivity_that_each_adds": [0.0, 0.01, 0.07, 1.07, 2.25, 2.23, 1.15, 0.0, 0.01], "other_optical_frequencies_cm-1": [287, 359, 394, 411, 484, 502], "highest_polar_longitudinal_frequency_cm-1": 657}, "structure": {"cell": {"a": 2.972, "b": 4.201, "c": 8.881}, "sites": [["Mg", "4i", 0, 0, 0.3348], ["Ni", "2a", 0, 0, 0], ["O", "2d", 0.5, 0, 0.5], ["O", "4j", 0.5, 0, 0.1683]], "relaxed_in": "r²SCAN+U (U = 2.4 eV on Ni)", "starting_structure": "a calculated one from the Open Quantum Materials Database"}, "ground_state": {"method": "r²SCAN+U", "program": "dft", "energy_above_hull_meV_per_atom": 3, "magnetic_order": "antiferromagnetic"}, "notes_on_the_results": {"notes": ["Perturbation theory here doesn't take r²SCAN+U with spin, so the crystal was relaxed again in PBEsol+U, with a U of 6.2 eV on Ni. These results are for that crystal, and the structure that is given is the one from which it began. The new cell is 0.1% larger, and its gap on the k-mesh is 3.71 eV.", "Of the 6.79 that the ions add to the mean permittivity, 2.25 comes from the vibration at 393 cm⁻¹ (kinetic energy 59% O and 39% Mg), 2.23 from that at 396 cm⁻¹ (65% O and 30% Mg) and 1.15 from that at 412 cm⁻¹ (73% O and 26% Mg). The lowest vibration that adds 0.1 or more is at 377 cm⁻¹ (88% O), and adds 1.07. The polar vibrations' mean frequency, weighted by what each adds and taken over inverse squares, is 395 cm⁻¹.", "The lowest optical vibration's kinetic energy is 55% Ni and 37% Mg, and the highest one's 100% O.", "The structure's symmetry forbids piezoelectricity."]}, "run_times": {"this_property": ["PBEsol+U single point (12 atoms, 120 k-points, spin-polarised): 16 s on 4 vCPUs (AMD EPYC).", "PBEsol+U single point (12 atoms, 400 k-points, spin-polarised): 7 s on 16 vCPUs (AMD EPYC).", "PBEsol+U relaxation (12 atoms, 120 k-points, spin-polarised, 6 steps): 23 s on 16 vCPUs (AMD EPYC).", "PBEsol+U single point with band energies, 3 runs (12 atoms, 400 k-points, spin-polarised): from 7 s (bands at 35 k-points) to 17 s (bands at 10 k-points) on 16 vCPUs (AMD EPYC), summing to 34 s.", "PBEsol+U DFPT Γ-point phonons, permittivity and Born charges with their ground state (12 atoms, 120 k-points, 320-point k-mesh for the field's response in a reduced basis, spin-polarised): 3.6 min on 16 vCPUs (AMD EPYC).", "Together these used 77 vCPU-minutes."]}}